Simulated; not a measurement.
{"formula": "Co5Si", "space_group": "P4/mmm", "property": "magnetocrystalline anisotropy and orbital moments", "method": {"name": "r²SCAN with spin–orbit coupling, in the projected form, by second variation, summed by tetrahedra", "program": "dft", "known_error": "On 20 ferromagnetic metals in our tests, given their measured structures and orders, it had the measured easy direction for 16 and the anisotropy constant within a factor of two for 10, but another order can reverse its sign. r²SCAN has no unique form for spins that can tilt. On 60 random magnets with small cells, in the DFT code but with smearing, older PAW data and coarser k-meshes, the spin–orbit part in its multicollinear form, which we trust less, differed from the projected form's by a median of 21%, and had the other sign for 6. In the projected form, second variation came within 10% of self-consistent runs for 56 of the 58 of those that had both."}, "notes": ["The anisotropy field is 2K/M, the magnetic hardness is √(K/μ₀M²), and the bound on the energy product is for a coercivity as large as that field.", "The anisotropy is for 0 K, and includes the dipolar energy. We haven't tested the orbital moments against measurements.", "An element's sites are numbered as they come in the structure.", "The remaining notes are on the crystal's structure and ground state.", "r²SCAN puts the magnetic metals Cr, Fe and Co too low in energy beside many of their compounds, so one that has been made can seem unstable, most of all where that element is among its competing phases.", "r²SCAN can give a metal moments that are too large, or that the real one lacks, and can choose the wrong order."], "values": {"anisotropy_constant_MJ_per_m3": 0.53, "anisotropy_energy_meV_per_magnetic_atom": 0.042, "easy_axis": "c", "direction_is_clear_of_the_k_point_error": true, "anisotropy_field_T": 0.95, "magnetic_hardness_parameter": 0.59, "bound_on_the_energy_product_kJ_per_m3": 385, "spin_magnetisation_T": 1.39, "orbital_moments_μB": {"spins along c": {"Co1": 0.086, "Co2": 0.019, "Co3": 0.088, "Si": -0.002}, "spins along a": {"Co1": 0.072, "Co2": 0.03, "Co3": 0.079, "Si": -0.003}}}, "structure": {"cell": {"a": 2.654, "c": 9.108}, "sites": [["Co", "1a", 0, 0, 0], ["Co", "2g", 0, 0, 0.3491], ["Co", "2h", 0.5, 0.5, 0.173], ["Si", "1d", 0.5, 0.5, 0.5]], "relaxed_in": "r²SCAN", "starting_structure": "a calculated one from the Alexandria database"}, "ground_state": {"method": "r²SCAN", "program": "dft", "energy_above_hull_meV_per_atom": 58, "magnetic_order": "ferromagnetic"}, "notes_on_the_results": {"notes": ["Spin–orbit coupling is added to the collinear state by second variation. In r²SCAN the spin moments within atomic spheres are Co1 1.95, Co2 1.09, Co3 2.05, Si −0.04 μB.", "The easy axis is c. Spins at right angles to it, along a, cost 0.042 meV per magnetic atom more, so K = 0.53 MJ/m³, to within about 0.04 from the k-points and how they are summed.", "In meV per magnetic atom, the energy along a less that along c is made of +0.054 from spin–orbit coupling in second variation with smearing, +0.000 from removing the smearing and −0.012 from the dipolar fields between the atoms (without a sample's shape). Half the change in each element's spin–orbit energy is Co +0.053, Si +0.000. That splits what two elements cause together equally between them, and would add up to the first part if second order were exact.", "Orbital moments are means over a site's atoms, projected on orthogonalised (Löwdin) atomic orbitals, in second variation, and positive where parallel to the atom's spin.", "The dipolar part is summed over the spin density of the run without spin–orbit coupling. It leaves out each atom's field on itself, taking an atom to be all the points that lie nearest to it.", "In its projected form, r²SCAN sees the spin density only along the direction that is being tested, so a tilt of the spins away from that direction has no exchange field.", "The finest k-mesh has 5,184 points. The directions' energies are summed on it by tetrahedra, which have no smearing but converge more slowly with the k-mesh. The density, the spin and orbital moments and the elements' shares have a Gaussian smearing of 0.1 eV. The PAW data and the cutoff, of 561 eV, are the defaults of the DFT code."]}, "run_times": {"this_property": ["r²SCAN single point (6 atoms, 648 k-points, spin-polarised): 15 s on 4 vCPUs (Intel Xeon).", "NumPy and SciPy, dipolar sum over the spin density: 2 s on 4 vCPUs (Intel Xeon).", "r²SCAN single point with force-theorem magnetic anisotropy, continued from the converged state (6 atoms, 648 k-points, 5,184-point k-mesh for the non-self-consistent bands, spin-polarised): 1.9 min on 4 vCPUs (Intel Xeon).", "Together these used 8.5 vCPU-minutes."]}}